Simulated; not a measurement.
{"formula": "Ca3Ga2Ge3O12", "space_group": "Ia-3d", "property": "refractive index and optical absorption", "method": {"name": "r²SCAN by independent particles, moved to HSE06's gap, without excitons, local fields, phonons or spin–orbit coupling", "program": "dft", "known_error": "In our tests on 54 crystals with direct gaps over 1.2 eV, it missed the refractive index measured below the gap by 3% on average, while Abbe numbers were about a quarter too high, and absorption near the edge was often only half the measured."}, "notes": ["The remaining notes are on the crystal's structure and ground state.", "The gap in r²SCAN is typically 20 to 30% too narrow, by our tests."], "values": {"refractive_index_at_long_wavelengths": 1.82, "electronic_permittivity": 3.3, "refractive_index_at_589_nm": 1.84, "abbe_number": 51, "onset_of_direct_absorption_at_1_per_μm_eV": 5.26, "onset_above_band_gap_eV": 0.14, "onset_of_direct_absorption_at_10_per_μm_eV": 5.99, "direct_absorption_at_589_nm_per_μm": 0, "efficiency_of_an_ideal_solar_cell_0.5_μm_thick_by_direct_absorption_percent": 0.0}, "measured": ["The measured refractive index is 1.814, for visible light, by grain immersion, on a powder (Swanson et al., NBS Circular 539, 1960).", "An index that is measured with visible or near-infrared light lies above its long-wavelength limit, and the more so the nearer the light is to the gap.", "Measured: refractive index 1.846 (at 589 nm)."], "structure": {"cell": {"a": 12.254}, "sites": [["Ca", "24c", 0.125, 0, 0.25], ["Ga", "16a", 0, 0, 0], ["Ge", "24d", 0.375, 0, 0.25], ["O", "96h", 0.0335, 0.0503, 0.6507]], "relaxed_in": "r²SCAN", "starting_structure": "a measured one from the Crystallography Open Database"}, "ground_state": {"method": "r²SCAN", "program": "dft", "energy_above_hull_meV_per_atom": 0, "magnetic_order": "none"}, "notes_on_the_results": {"notes": ["Every transition is moved up by 1.16 eV, which makes the least direct gap 5.12 eV, as in HSE06. That is also its band gap.", "The transition across r²SCAN's least direct gap, at Γ, is forbidden or nearly so: its Kane energy 2|p|²/m is under 0.01 eV. The first transition at that point whose mean Kane energy is 1 eV or more lies 0.10 eV higher.", "Up to 12 eV, the mean ε₂, smoothed by 0.1 eV, has peaks of 2.9 at 8.7 eV and 4.4 at 11.0 eV.", "The onsets share the error of HSE06's gap. In our tests on crystals other than halides to which it gave 4 to 6 eV, HSE06 missed 14 measured band gaps by 0.4 eV on average, nearly always too narrow, and 28 edges of absorption by as much, either way."]}, "run_times": {"this_property": ["HSE06 single point with band energies (80 atoms, 2×2×2 k-mesh, bands at 1 k-point): 38 s on 32 vCPUs (AMD EPYC).", "r²SCAN single point with independent-particle optics (80 atoms, 3×3×3 k-mesh, 610 bands, k·p interpolation between the k-points): 76 s on 16 vCPUs (AMD EPYC).", "r²SCAN single point with independent-particle optics (80 atoms, 3×3×3 k-mesh, 1 k-point for the optics, 187 empty bands): 41 s on 16 vCPUs (AMD EPYC).", "Together these used 51 vCPU-minutes."]}}